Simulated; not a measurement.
{"material": "amorphous SiO₂/largely crystalline HfO₂ with an oxide layer of 50% B and 50% Dy", "family": "dipole layers between amorphous silica and largely crystalline hafnia", "design": {"dopant": "B", "codopant": "Dy", "share": 50}, "added_cations_1e14_per_cm2": {"B": 3.63, "Dy": 3.63}, "method": "Learned potentials made this structure. NEP89 quenched the two films, and PET-MAD relaxed them, and then, with every mass set to 25 u, melted the middle of the stack at 5000 K, held it at 3200 K for 4.5 ps, cooled it to 1400 K in 9 ps and then to 100 K, and relaxed it. r²SCAN in our DFT code at 500 eV (PAW, Γ point, dipole correction) then relaxed it for up to 12 steps, towards 0.12 eV/Å. Atoms tagged 0 stayed where the potentials put them, and those tagged 2 moved as one body. The undoped stacks' and crystalline oxides' values were calculated beforehand in our DFT code, with the same PAW files. A threshold shift is the vacuum step of a blank, which is the same stack with a layer of HfO₂, less this stack's. The learned potential is poor for open 4f shells, so it melted Y in place of Dy, and only the DFT relaxation tells the two apart. There Dy is trivalent, with its 4f electrons held in the core, so their levels are left out of the gap.", "check_against_measurements": "This method missed its check: for six elements, differences between mean shifts were 0.32 V off, where 0.25 was allowed and predicting no change gives 0.44. That supports a large change's direction, and not its size. The other quantities are unchecked. No measured shift was compared for B. Measured with Dy alone, in other stacks: about −0.25 V from a 1 nm cap, of which an unknown share reached the interface (Van Elshocht et al., Journal of Vacuum Science and Technology B 27, 209, 2009).", "limits": "There is no silicon channel, gate metal or fixed charge, and the layer was put at the interface by hand. The potentials have no explicit long-range electrostatics. PET-MAD's energies favour large dipoles more than r²SCAN's do, so it probably exaggerates differences between layers. The slab's free faces can set its gap. The melt's height is fixed by an assumed volume for each oxide, which the added thickness mostly repeats.", "note": "This is one small glass. Its step scatters from glass to glass by 0.6 to 1.2 V, depending on the layer, so only the mean of many is a prediction. A state's shares are as our DFT code divides it among the atoms, and another division would give other shares.", "caution": "Some of these results are doubtful; see the notes after them.", "zero_of_the_shifts": "The blank only adds HfO₂ to HfO₂, which should shift nothing, yet its vacuum step lies 0.26 ± 0.05 V from that of the stack with no layer, for an unknown cause. So the zero of these shifts is unsure by about that much, and those from the blank were mostly more negative than the measured ones.", "threshold_shift_of_all_cells_V": {"mean": -0.361, "standard_error": 0.077, "cells": 128, "mean_from_the_stack_with_no_layer": -0.097}, "r2SCAN": {"vacuum_step_hafnia_less_silica_eV": -1.492, "slab_gap_eV": 4.46, "highest_filled_state_shares": {"O": 0.95, "Si": 0.0, "Hf": 0.05, "B": 0.0, "Dy": 0.0}, "lowest_empty_state_shares": {"O": 0.39, "Si": 0.0, "Hf": 0.61, "B": 0.0, "Dy": 0.0}, "threshold_shift_V": 0.216, "largest_force_left_eV_per_angstrom": 0.091, "dopants": {"B": {"effective_coordination_number": 2.92, "oxygen_bond_angstrom": 1.376, "share_of_its_oxygens_on_Si": 0.08, "share_of_its_oxygens_on_Hf": 0.83}, "Dy": {"effective_coordination_number": 4.87, "oxygen_bond_angstrom": 2.246, "share_of_its_oxygens_on_Si": 0.55, "share_of_its_oxygens_on_Hf": 0.6}}, "Si_O_Si_bridges": 39, "oxygens_on_one_Si": 17, "O_O_bonds": 0}, "structure_from_the_learned_potentials": {"cell_angstrom": [10.5, 10.5, 29.0], "elements": "O O O O O O Si O Si Si Si O O O O O Si Si Si O O O O O O Si Si Si O O O Si O O O O Si O O O O Si O O O O Si Si O O Si Si O O Si O O O O O Si Si Si Si O O O Si O O O Si O O Hf O O Hf Hf Hf O O O Hf O O O O Hf O O O Hf O O Hf O O O O Hf O Hf O O Hf O O O O O O Hf Hf Hf O Hf Hf O O O Hf Hf O Hf O O O Hf O Hf O O O O O O O O Hf Hf O O Hf O O O O O B B O Dy O Dy O Dy O O O Dy O B B", "tags": "01000110010010111010110110011101111010000110111101110000110000011010101022221112112112212212212122211122122221112211111112221112121121212122221111111111111111111111", "positions_angstrom": [[2.609, 7.785, 8.278], [8.66, 4.908, 10.824], [5.663, 5.964, 8.495], [4.306, 8.141, 6.329], [8.296, 1.01, 6.166], [1.826, 0.596, 13.409], [0.156, 5.103, 13.708], [8.242, 5.737, 7.49], [5.286, 4.387, 8.428], [8.726, 3.308, 10.986], [10.488, 8.053, 6.443], [6.395, 3.799, 7.419], [3.028, 3.557, 12.39], [2.153, 3.563, 5.709], [5.25, 3.816, 9.945], [1.41, 9.795, 9.242], [2.422, 4.695, 11.519], [8.825, 5.439, 6.003], [1.288, 8.228, 9.046], [3.838, 4.085, 7.766], [1.489, 1.744, 9.346], [2.27, 8.358, 12.734], [0.274, 1.742, 5.999], [7.458, 2.545, 10.348], [3.407, 2.363, 15.704], [6.728, 1.001, 6.496], [0.624, 3.317, 6.244], [4.837, 2.545, 16.418], [7.682, 7.019, 9.784], [3.19, 6.152, 11.429], [6.477, 1.127, 8.124], [5.857, 0.161, 9.285], [0.639, 3.62, 13.924], [6.948, 9.877, 10.132], [5.139, 1.214, 10.359], [6.797, 8.0, 7.514], [0.901, 3.237, 9.306], [1.538, 8.068, 5.926], [9.853, 0.628, 8.194], [2.889, 5.972, 6.254], [6.051, 10.086, 6.072], [1.922, 7.11, 11.794], [10.104, 0.295, 10.852], [4.785, 4.361, 5.35], [3.76, 9.841, 14.502], [1.851, 4.298, 10.071], [0.292, 7.657, 15.271], [0.392, 0.524, 9.472], [9.567, 6.902, 5.705], [10.051, 3.007, 10.158], [2.271, 9.601, 13.859], [7.991, 6.309, 11.208], [9.976, 4.324, 5.674], [4.895, 9.647, 8.394], [7.15, 6.618, 8.307], [6.222, 2.207, 5.512], [4.396, 5.67, 15.581], [1.09, 7.547, 10.502], [7.487, 4.775, 5.24], [0.604, 3.731, 7.798], [3.409, 4.463, 6.232], [5.507, 8.925, 7.076], [6.265, 3.812, 5.798], [5.894, 2.596, 10.808], [1.064, 5.624, 12.273], [0.049, 7.833, 8.095], [8.733, 2.873, 12.553], [2.859, 7.511, 6.694], [8.905, 7.4, 12.029], [9.984, 9.557, 6.094], [6.837, 6.02, 12.305], [9.77, 0.587, 6.587], [8.838, 3.544, 21.746], [1.846, 8.795, 21.752], [7.089, 10.208, 22.231], [3.589, 1.149, 23.76], [3.662, 9.342, 20.008], [6.948, 0.721, 18.338], [1.698, 3.345, 19.584], [5.34, 2.296, 23.334], [5.032, 6.287, 18.964], [7.15, 8.895, 13.297], [3.594, 8.84, 23.711], [0.307, 0.766, 18.278], [0.826, 6.282, 14.609], [1.842, 6.073, 21.943], [7.092, 6.399, 23.755], [3.502, 4.317, 20.06], [7.09, 4.958, 22.23], [1.841, 3.545, 21.748], [0.115, 4.768, 20.114], [5.344, 3.542, 21.747], [3.59, 10.208, 22.234], [9.12, 4.933, 17.985], [8.84, 8.792, 21.749], [0.249, 5.948, 18.462], [0.092, 6.399, 23.757], [5.339, 0.821, 21.945], [7.091, 1.15, 23.756], [10.23, 2.325, 19.41], [8.637, 3.598, 19.349], [5.805, 9.246, 17.885], [8.84, 2.296, 23.331], [3.592, 3.59, 23.705], [7.006, 10.149, 20.095], [1.843, 7.544, 23.335], [1.841, 0.822, 21.944], [0.09, 1.15, 23.758], [3.592, 6.397, 23.756], [8.222, 2.287, 17.518], [9.041, 5.271, 13.77], [6.723, 2.441, 19.417], [0.091, 10.209, 22.234], [3.591, 4.958, 22.229], [8.764, 8.872, 19.675], [9.214, 7.775, 15.122], [5.444, 4.094, 19.551], [7.743, 7.019, 13.906], [7.178, 4.855, 20.139], [2.198, 6.925, 18.954], [5.857, 2.806, 12.439], [5.342, 7.545, 23.331], [1.841, 2.295, 23.333], [0.09, 8.841, 23.709], [5.483, 8.169, 19.588], [1.554, 9.518, 17.779], [7.347, 7.572, 19.63], [8.841, 0.82, 21.943], [1.817, 8.674, 19.708], [5.339, 8.793, 21.746], [7.248, 3.63, 13.931], [8.8, 10.255, 18.17], [5.342, 6.07, 21.941], [1.641, 4.523, 17.943], [7.088, 8.841, 23.706], [5.36, 1.12, 17.066], [7.091, 3.592, 23.707], [1.093, 9.022, 14.854], [0.088, 3.592, 23.704], [0.09, 4.96, 22.23], [8.841, 7.545, 23.334], [8.842, 6.072, 21.943], [0.206, 10.087, 20.064], [5.129, 9.302, 15.988], [3.289, 8.191, 16.715], [4.873, 3.702, 17.606], [8.56, 2.698, 15.171], [8.576, 0.182, 13.613], [2.045, 1.629, 18.719], [5.569, 6.155, 15.283], [8.978, 2.185, 16.378], [10.299, 7.619, 19.45], [3.808, 2.053, 13.669], [6.757, 10.215, 15.216], [8.46, 9.56, 11.507], [0.928, 7.455, 16.79], [10.266, 1.662, 13.891], [5.769, 2.82, 15.053], [10.19, 1.505, 16.363], [5.938, 7.527, 15.292], [3.477, 5.751, 17.52], [6.693, 5.415, 14.845], [7.51, 9.97, 14.106], [2.008, 8.43, 17.055]]}, "structure_after_r2SCAN": {"cell_angstrom": [10.5, 10.5, 29.0], "elements": "O O O O O O Si O Si Si Si O O O O O Si Si Si O O O O O O Si Si Si O O O Si O O O O Si O O O O Si O O O O Si Si O O Si Si O O Si O O O O O Si Si Si Si O O O Si O O O Si O O Hf O O Hf Hf Hf O O O Hf O O O O Hf O O O Hf O O Hf O O O O Hf O Hf O O Hf O O O O O O Hf Hf Hf O Hf Hf O O O Hf Hf O Hf O O O Hf O Hf O O O O O O O O Hf Hf O O Hf O O O O O B B O Dy O Dy O Dy O O O Dy O B B", "tags": "01000110010010111010110110011101111010000110111101110000110000011010101022221112112112212212212122211122122221112211111112221112121121212122221111111111111111111111", "positions_angstrom": [[2.609, 7.785, 8.278], [8.804, 4.911, 10.671], [5.663, 5.964, 8.495], [4.306, 8.141, 6.329], [8.296, 1.01, 6.166], [1.799, 0.616, 13.242], [0.171, 5.094, 13.631], [8.242, 5.737, 7.49], [5.286, 4.387, 8.428], [8.751, 3.311, 10.881], [10.488, 8.053, 6.443], [6.395, 3.799, 7.419], [3.06, 3.551, 12.312], [2.153, 3.563, 5.709], [5.219, 3.817, 9.935], [1.415, 9.795, 9.223], [2.449, 4.695, 11.46], [8.825, 5.439, 6.003], [1.288, 8.234, 9.034], [3.838, 4.085, 7.766], [1.537, 1.726, 9.306], [2.292, 8.365, 12.636], [0.274, 1.742, 5.999], [7.454, 2.606, 10.241], [3.358, 2.366, 15.531], [6.728, 1.001, 6.496], [0.624, 3.317, 6.244], [4.782, 2.549, 16.25], [7.659, 7.01, 9.797], [3.215, 6.151, 11.355], [6.477, 1.127, 8.124], [5.862, 0.154, 9.274], [0.649, 3.612, 13.839], [6.961, 9.878, 10.11], [5.145, 1.207, 10.338], [6.797, 8.0, 7.514], [0.932, 3.212, 9.282], [1.538, 8.068, 5.926], [9.853, 0.628, 8.194], [2.889, 5.972, 6.254], [6.051, 10.086, 6.072], [1.944, 7.094, 11.732], [10.137, 0.294, 10.852], [4.785, 4.361, 5.35], [3.726, 9.895, 14.354], [1.858, 4.297, 10.026], [0.284, 7.685, 15.135], [0.409, 0.533, 9.461], [9.567, 6.902, 5.705], [10.084, 2.911, 10.116], [2.243, 9.635, 13.712], [8.051, 6.23, 11.166], [9.976, 4.324, 5.674], [4.895, 9.647, 8.394], [7.15, 6.618, 8.307], [6.222, 2.207, 5.512], [4.344, 5.721, 15.402], [1.069, 7.533, 10.472], [7.487, 4.775, 5.24], [0.604, 3.731, 7.798], [3.409, 4.463, 6.232], [5.507, 8.925, 7.076], [6.265, 3.812, 5.798], [5.907, 2.595, 10.749], [1.093, 5.609, 12.205], [0.049, 7.833, 8.095], [8.722, 2.913, 12.446], [2.859, 7.511, 6.694], [8.917, 7.335, 12.01], [9.984, 9.557, 6.094], [6.942, 5.796, 12.278], [9.77, 0.587, 6.587], [8.767, 3.487, 21.553], [1.774, 8.738, 21.56], [7.017, 10.152, 22.038], [3.517, 1.092, 23.567], [3.59, 9.34, 19.832], [6.888, 0.702, 18.153], [1.632, 3.323, 19.387], [5.269, 2.239, 23.141], [4.965, 6.274, 18.769], [7.153, 8.847, 13.179], [3.523, 8.784, 23.518], [0.247, 0.754, 18.088], [0.83, 6.323, 14.474], [1.77, 6.016, 21.75], [7.02, 6.343, 23.562], [3.429, 4.3, 19.867], [7.019, 4.902, 22.037], [1.77, 3.489, 21.556], [0.04, 4.748, 19.916], [5.272, 3.485, 21.554], [3.518, 10.151, 22.042], [9.063, 4.919, 17.771], [8.769, 8.736, 21.556], [0.183, 5.924, 18.274], [0.021, 6.343, 23.565], [5.268, 0.765, 21.753], [7.02, 1.094, 23.563], [10.171, 2.313, 19.213], [8.57, 3.583, 19.131], [5.751, 9.254, 17.726], [8.768, 2.24, 23.138], [3.52, 3.534, 23.512], [6.958, 10.142, 19.911], [1.771, 7.488, 23.142], [1.77, 0.766, 21.752], [0.019, 1.094, 23.565], [3.521, 6.341, 23.563], [8.179, 2.267, 17.338], [9.065, 5.267, 13.751], [6.642, 2.43, 19.205], [0.019, 10.153, 22.041], [3.52, 4.902, 22.037], [8.697, 8.849, 19.478], [9.2, 7.796, 15.04], [5.374, 4.086, 19.366], [7.748, 7.003, 13.868], [7.121, 4.825, 19.94], [2.148, 6.922, 18.781], [5.871, 2.788, 12.368], [5.27, 7.488, 23.138], [1.769, 2.239, 23.14], [0.018, 8.784, 23.516], [5.409, 8.148, 19.401], [1.515, 9.529, 17.601], [7.266, 7.566, 19.455], [8.769, 0.763, 21.75], [1.75, 8.661, 19.527], [5.268, 8.737, 21.554], [7.215, 3.691, 13.801], [8.734, 10.23, 17.971], [5.27, 6.014, 21.748], [1.577, 4.51, 17.757], [7.017, 8.785, 23.513], [5.292, 1.113, 16.886], [7.019, 3.536, 23.515], [1.049, 9.06, 14.695], [0.016, 3.536, 23.512], [0.019, 4.904, 22.038], [8.77, 7.488, 23.142], [8.77, 6.015, 21.751], [0.131, 10.068, 19.874], [5.083, 9.332, 15.837], [3.266, 8.21, 16.551], [4.792, 3.706, 17.431], [8.524, 2.703, 15.003], [8.532, 0.178, 13.448], [1.985, 1.616, 18.523], [5.537, 6.191, 15.17], [8.933, 2.169, 16.194], [10.23, 7.601, 19.246], [3.811, 1.992, 13.526], [6.71, 10.236, 15.047], [8.505, 9.49, 11.423], [0.922, 7.461, 16.639], [10.224, 1.664, 13.724], [5.736, 2.856, 14.927], [10.135, 1.474, 16.169], [5.916, 7.558, 15.168], [3.413, 5.73, 17.338], [6.678, 5.437, 14.812], [7.473, 9.966, 13.953], [1.988, 8.443, 16.899]]}, "notes_on_the_results": {"known_limit": "Where our DFT code holds a lanthanide's 4f shell in the core, it uses pslibrary's PAW files with an added f projector. That projector was set by agreement with VASP, so a repeat in VASP isn't wholly independent. "}, "run_times": ["melt and quench of 2 cells with the learned potential PET-MAD, 64 runs (164 atoms): 2,063 to 5,415 s each on 4 vCPUs (AMD EPYC, Intel Xeon).", "r²SCAN relaxation in our DFT code, 128 runs (164 atoms): 121 to 945 s each on 16 vCPUs (AMD EPYC, Intel Xeon).", "HSE06 single point in our DFT code, 4 runs (164 atoms): 488 to 1,310 s each on 16 vCPUs (AMD EPYC, Intel Xeon)."]}